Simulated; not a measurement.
{"formula": "Cu2BeSnS4", "space_group": "I-42m", "property": "point defect", "of": {"defect": "Al on Be's site"}, "method": {"name": "r²SCAN supercell at one k-point, searched from several starting structures in PBEsol, corrected for its size, and set against HSE06's band edges", "program": "VASP 6.6.1, with our DFT code for the band edges and the permittivity, and pydefect 0.10.1 for the correction"}, "notes": ["Only the nearest neighbours are listed, so longer bonds may be left out.", "The remaining notes are on the crystal's structure and ground state.", "r²SCAN puts Cu's and Ag's filled d levels too high, so such a compound's gap is typically 0.6 to 1.1 eV too narrow, and can close."], "caution": "Some of these results are doubtful; see the notes after them.", "values": {"host_band_gap_eV": 1.16, "stable_charges": [1, 0], "further_charges_may_be_stable": true, "transition_levels": [{"charges": "+1/0", "above_valence_band_eV": 1.13, "below_conduction_band_eV": 0.03, "kind": "shallow donor"}], "formation_energy_with_fermi_level_at_valence_band_top_eV": {"+1": -0.24, "0": 0.89}, "formation_energy_with_fermi_level_in_mid_gap_eV": 0.34, "growth_for_these_energies": {"favours_the_defect": "most", "chemical_potentials_from_elements_at_0_K_eV": {"Al": -2.21, "Be": -1.61}, "in_equilibrium_with": ["the phases into which the crystal would decompose, in its place", "solid BeS from the Materials Project", "solid SnS from the Materials Project", "solid Cu₃SnS₄ from Alexandria", "solid CuAlS₂ from the Materials Project"]}}, "structure": {"cell": {"a": 5.23, "c": 10.712}, "sites": [["Cu", "4d", 0, 0.5, 0.25], ["Be", "2a", 0, 0, 0], ["Sn", "2b", 0, 0, 0.5], ["S", "8i", 0.2243, 0.2243, 0.1255]], "relaxed_in": "r²SCAN", "starting_structure": "a calculated one, made by putting other elements into a structure from the Materials Project or the Crystallography Open Database and relaxing it with the learned potential PET-OMat"}, "ground_state": {"method": "r²SCAN", "program": "our DFT code", "energy_above_hull_meV_per_atom": 26, "magnetic_order": "none"}, "notes_on_the_results": {"notes": ["Charges from +1 to −1 were calculated, in a supercell of 48 atoms whose images lie 9.9 Å apart. There, at one mean-value k-point, away from Γ, VASP relaxed ten defect structures with PBEsol, and then, with r²SCAN, the best at each charge that the defect held. A relaxation stops, often at its first step in the second functional, once it is predicted to gain under 4 meV more in the first or 8 meV in the second, and that gain is counted. One that runs out of steps may have up to 50 meV left. The size correction (after Kumagai and Oba) uses a static permittivity of 9.6 to 10.8 by axis, from our DFT code's perturbation theory with r²SCAN. That functional gives this crystal a direct gap of only 0.34 eV, so the permittivity is a rough one, from a coarse k-mesh that avoids the points of high symmetry.", "Aligned by the mean electrostatic potential, HSE06's valence-band top lies 0.69 eV below r²SCAN's, and its conduction-band bottom 0.10 eV above r²SCAN's, whose gap is 0.36 eV with the supercell's settings. These values leave out spin–orbit coupling, which hardly changes the ground state's gap. Unless it is said below, a deep level stays put while those edges move, so its depth changes by that edge's shift.", "The level (+1/0) is shallow: no deeper state of its electron was found by a search that began in PBEsol, and a hydrogen-like model with a calculated band mass of 0.21 free-electron masses binds it by roughly 0.026 eV.", "At a charge of +1, it has 4 S at 2.25 Å, where Be had 4 S at 2.13 Å.", "These energies put the crystal 26 meV per atom above its competing phases of other formulas, which is within the functional's error, so it is taken as level with them, which narrows the chemical potentials' range or fixes them.", "At a charge of −1 the extra electrons spread widely from each of the search's usual starting structures that settled in PBEsol, whose conduction band lies too low. So four distorted starting structures were relaxed again at a k-point where that band lies 0.23 eV higher. None gave a settled structure with those electrons localised in the gap. A DX centre isn't ruled out.", "With the Fermi level at the valence-band top, the formation energy is 2.48 eV at a charge of −1. By these runs that charge is never stable, and in a larger cell the defect may not keep it.", "With the Fermi level less than 0.24 eV above the valence-band top its energy is below zero, so it would form until it had pushed the Fermi level back."], "on_the_method": {"known_error": "Twenty donors' levels were 0.15 eV from measured ones on average, but the seven deeper than 0.1 eV were 0.4 off and the worst 1.4; formation energies were 0.5 eV off for Schottky and Frenkel pairs, nearly all in halides, and a like calculation of neutral oxygen vacancies was 0.8 eV off."}}, "run_times": {"this_property": ["Our DFT code, HSE06 single point with band energies (8 atoms, 5×5×5 k-mesh, bands at 1 k-point): 39 s on 16 vCPUs (AMD EPYC).", "Our DFT code, r²SCAN single point with band energies (8 atoms, 147 k-points, bands at 4 k-points): 9 s on 4 vCPUs (AMD EPYC).", "Our DFT code, r²SCAN DFPT permittivity and Born charges with their ground state (8 atoms, 75 k-points): 4.8 min on 4 vCPUs (AMD EPYC).", "Our DFT code, r²SCAN DFPT Γ-point phonons with their ground state (8 atoms, 75 k-points): 15 min on 4 vCPUs (AMD EPYC).", "pydefect, finite-size charge corrections, 10 runs: 2 s each on 4 vCPUs (AMD EPYC), summing to 20 s.", "Its runs, timed or not, include those on the perfect crystal, and any on an element, but not those behind its hull of competing phases."]}}